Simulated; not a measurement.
{"formula": "CeFeSb2", "space_group": "C2/m", "property": "Mössbauer parameters", "of": {"nucleus": "121Sb"}, "method": {"name": "r²SCAN", "program": "dft", "known_error": "In our tests its isomer shifts missed 16 measured ones by 0.5 mm/s on average, and its quadrupole couplings missed 83 measured ones of various elements, three of them Sb's, by 10% in the median."}, "notes": ["The parameters are for atoms at rest. Velocities are for the γ ray of 37.13 keV. The coupling is eQVzz, for the ground level's tabulated quadrupole moment Q of −543 mb (Stone, IAEA, INDC(NDS)-0833, 2021). A site's number counts its element's sites in the structure's order.", "The hyperfine field rests on the calculated magnetic order, leaves out its orbital and dipolar parts, and isn't given as a value. At Sb in Pd₂MnSb it was 15% too large (Phys. Rev. C 13, OSTI 7362589).", "The isomer shift is against InSb, from the density at the nucleus by a straight line that is fitted to the measured shifts of 16 sites. In our tests that line put InSb itself at +0.47 mm/s, and not at zero. How well it ranks similar crystals hasn't been tested.", "Spin–orbit coupling is left out, which can move the gradients at and beside Ce and Sb. In our tests it moved some heavy elements' by next to nothing, and Bi's in Bi₂Se₃ by over half.", "The gradients are those of the magnetic state, whose order, uneven filling of the orbitals or slight distortion can give a site a gradient or an asymmetry that the structure's symmetry forbids.", "The remaining notes are on the crystal's structure and ground state.", "r²SCAN leaves the 4f electron of trivalent Ce at the Fermi level, which can make an insulator a metal. A partly filled 4f shell has several states in r²SCAN, and a calculation can end in one that is up to 0.1 eV per atom above the lowest. r²SCAN puts the magnetic metals Cr, Fe and Co too low in energy beside many of their compounds, so one that has been made can seem unstable, most of all where that element is among its competing phases.", "r²SCAN can give a metal moments that are too large, or that the real one lacks, and can choose the wrong order."], "caution": "Some of these results are doubtful; see the notes after them.", "values": {"sites": {"Sb1": {"isomer_shift_mm_per_s": -0.85, "quadrupole_coupling_mm_per_s": 17.04, "Vzz_1e21_V_per_m2": -38.9, "asymmetry": 0.01, "Vzz_axis": "along c", "contact_hyperfine_field_T": null}, "Sb2": {"isomer_shift_mm_per_s": 1.61, "quadrupole_coupling_mm_per_s": -1.42, "Vzz_1e21_V_per_m2": 3.24, "asymmetry": 0.71, "Vzz_axis": "at 39° to its shortest bond (to Fe)", "contact_hyperfine_field_T": null}}, "mean_isomer_shift_mm_per_s": 0.38}, "structure": {"cell": {"a": 6.036, "b": 6.033, "c": 10.878, "beta": 91.58}, "sites": [["Ce", "4i", 0.2363, 0, 0.2625], ["Fe", "4g", 0, 0.2213, 0], ["Sb", "4h", 0, 0.2494, 0.5], ["Sb", "4i", 0.2681, 0, 0.8467]], "relaxed_in": "r²SCAN", "starting_structure": "a calculated one from the Materials Project"}, "ground_state": {"method": "r²SCAN", "program": "dft", "energy_above_hull_meV_per_atom": 79, "magnetic_order": "ferrimagnetic", "kind_of_order_is_decided_in_this_method": false}, "notes_on_the_results": {"notes": ["At Sb1 the calculation gives a contact hyperfine field of +8.0 T, counted as positive along the crystal's net spin moment.", "At Sb2, a coarser mesh of k-points changes the quadrupole coupling by 0.16 mm/s.", "At Sb2 the calculation gives a contact hyperfine field of +18.1 T, counted as positive along the crystal's net spin moment.", "By Löwdin's projections, Sb1's valence shell holds 1.64 s and 3.39 p electrons, of which the p orbital along the axis of Vzz holds 1.39 electrons, and the two across it 1.00 each on average; Sb2's valence shell holds 1.56 s and 3.96 p electrons, of which the p orbital along the axis of Vzz holds 1.33 electrons, and the two across it 1.32 each on average. These counts move charge from anions to cations, so they compare only between sites with like neighbours, and to about 0.03 electron. In our tests such counts followed large changes of a gradient, but not always those of about 10%. In a few test crystals an s electron was worth about −19 mm/s of shift, and a p electron +1.", "The remaining notes are on the crystal's structure and ground state.", "The crystal's relaxation began in space group P4/nmm with 8 atoms in the primitive cell, and didn't keep that symmetry.", "The magnetic order is undecided, since the lowest states are too close to rank with confidence."]}, "run_times": {"this_property": ["r²SCAN single point with electric field gradients (16 atoms, 486 k-points, spin-polarised): 4.6 min on 32 vCPUs (AMD EPYC).", "r²SCAN single point with electric field gradients (16 atoms, 216 k-points, spin-polarised): 5.5 min on 16 vCPUs (AMD EPYC).", "r²SCAN single point (16 atoms, 224 k-points, spin-polarised): 7.1 min on 16 vCPUs (AMD EPYC).", "Together these used 5.8 vCPU-hours."]}}